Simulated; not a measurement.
{"formula": "BaSi2", "space_group": "Pnma", "property": "surface energy and band edges", "of": {"face": "(1 0 0)", "termination": "Ba, with Si at 0.65 Å, Ba at 1.30 Å and 3 Si at 1.64 Å beneath it as cut"}, "method": {"name": "r²SCAN on a slab, with HSE06 for the band edges that are marked so", "program": "dft", "known_error": "In our tests on ten faces, ionisation energies were on average 0.4 eV off in HSE06 and 0.8 in r²SCAN, and up to 1.1 and 1.7 too low (MgO), and seven faces' affinities 0.3 and 0.4 eV off on average, and up to 0.9 and 1.2; the surface energy is untested."}, "notes": ["The cut breaks 20.4 Ba–Si (3.39 to 3.86 Å) bonds per nm², for the two new faces together.", "The slab is bare and stoichiometric. A learned potential (PET-OMat) chose its cut and starting positions, from which r²SCAN relaxed it, with its middle held. A reconstruction may have been missed."], "values": {"surface_energy_J_per_m2": 0.55, "ionisation_energy_eV": 3.44, "electron_affinity_eV": 2.4, "ionisation_energy_hse06_eV": 3.58, "electron_affinity_hse06_eV": 2.3, "gap_at_face_eV": 1.03, "tensile_surface_stress_averaged_over_directions_N_per_m": 0.6, "outer_atoms_move_out_from_slab_middle_A": {"Ba": -0.26}}, "structure": {"cell": {"a": 9.019, "b": 6.762, "c": 11.605}, "sites": [["Ba", "4c", 0.0142, 0.25, 0.1923], ["Ba", "4c", 0.3418, 0.25, 0.9047], ["Si", "4c", 0.1981, 0.25, 0.4667], ["Si", "4c", 0.4142, 0.25, 0.5897], ["Si", "8d", 0.1948, 0.0733, 0.6445]], "relaxed_in": "r²SCAN", "starting_structure": "a calculated one from the Materials Project", "slab": {"atoms": 72, "thickness_A": 27.1, "surface_cell": {"a": 6.76, "b": 11.6, "gamma": 90.0}}}, "measured": ["The measured electron affinity is 3.2 eV (quoted by Du et al., Journal of Applied Physics, 2014).", "A measured value depends on the face, and on how clean and flat the surface was."], "ground_state": {"method": "r²SCAN", "program": "dft", "energy_above_hull_meV_per_atom": 0, "magnetic_order": "none"}, "notes_on_the_results": {"notes": ["Another cut of this face gives 0.53 J/m².", "The remaining notes are on the crystal's structure and ground state.", "At its size, the gap in r²SCAN is typically 20 to 40% too narrow, by our tests, and can be under half the real one."]}, "run_times": {"this_property": ["The learned potential PET-OMat, first guess at the structure, which DFT may not use (24 atoms): 15 s on 4 vCPUs (AMD EPYC).", "The learned potential PET-OMat, screening and relaxations of candidate slabs, 4 runs (at most 128 atoms): from 34 s (1 face) to 6.1 min (13 faces) on 16 vCPUs, summing to 9.3 min.", "r²SCAN relaxation in a fixed cell, 8 runs (cell with vacuum): from 17 s (24 atoms, 6 k-points, 5 steps) to 41 s (72 atoms, 6 k-points, 4 steps) on 16 vCPUs (AMD EPYC), summing to 3.7 min.", "r²SCAN single point, 5 runs (24 atoms): from 14 s (4 k-points, cell with vacuum) to 28 s (9 k-points, cell with vacuum) on 4 vCPUs (AMD EPYC), summing to 96 s.", "r²SCAN single point, 10 runs (cell with vacuum): from 12 s (48 atoms, 4 k-points) to 25 s (72 atoms, 6 k-points) on 16 vCPUs (AMD EPYC), summing to 3.0 min.", "r²SCAN single point with band energies, 4 runs (cell with vacuum): from 47 s (72 atoms, 6 k-points, bands at 14 k-points) to 55 s (72 atoms, 6 k-points, bands at 12 k-points) on 16 vCPUs (AMD EPYC), summing to 3.4 min.", "r²SCAN single point with band energies, 2 runs (24 atoms, bands at 1 k-point): 13 s (12 k-points) and 18 s (24 k-points) on 4 vCPUs (AMD EPYC).", "HSE06 single point with band energies (24 atoms, 18 k-points, bands at 2 k-points): 24 s on 32 vCPUs (AMD EPYC).", "HSE06 single point, 4 runs (4 k-points, cell with vacuum): from 30 s (24 atoms) to 75 s (48 atoms) on 16 vCPUs (AMD EPYC), summing to 4.0 min.", "Together these used 6.6 vCPU-hours.", "These runs were for 4 cuts of its faces together."]}}